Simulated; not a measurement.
{"formula": "C15H14FNO4", "space_group": "Pc", "property": "band gap", "method": {"name": "HSE06, without phonons or spin–orbit coupling, but for the values that name the coupling", "program": "dft", "known_error": "In our tests on crystals of molecules or rare-gas atoms, HSE06's gap was 2 to 4.6 eV narrower than our G₀W₀'s and 3.8 narrower than one measured band gap, though 0.3 above one edge of absorption."}, "values": {"band_gap_eV": 5.11, "gap_type": "direct", "valence_top_at": "Γ", "conduction_bottom_at": "Γ", "least_direct_gap_eV": 5.11, "band_gap_with_spin_orbit_eV": 5.11}, "structure": {"cell": {"a": 13.035, "b": 5.81, "c": 8.44, "beta": 101.31}, "sites": [["C", "2a", 0, -0.0045, 0], ["C", "2a", 0.0191, 0.4192, 0.1547], ["C", "2a", 0.0852, 0.0389, 0.1234], ["C", "2a", 0.0951, 0.251, 0.201], ["C", "2a", 0.2696, 0.3583, 0.9865], ["C", "2a", 0.3791, 0.1251, 0.8657], ["C", "2a", 0.4781, 0.1224, 0.7964], ["C", "2a", 0.4954, 0.3159, 0.68], ["C", "2a", 0.5757, 0.2078, 0.9201], ["C", "2a", 0.5835, 0.418, 0.8133], ["C", "2a", 0.6743, 0.0726, 0.9179], ["C", "2a", 0.6906, 0.4055, 0.7723], ["C", "2a", 0.837, 0.1179, 0.8096], ["C", "2a", 0.9246, 0.1645, 0.9511], ["C", "2a", 0.9344, 0.3766, 0.0298], ["H", "2a", 0.0252, 0.4165, 0.7169], ["H", "2a", 0.1444, 0.0925, 0.6589], ["H", "2a", 0.1613, 0.2819, 0.2981], ["H", "2a", 0.1983, 0.2832, 0.917], ["H", "2a", 0.2602, 0.5417, 0.0044], ["H", "2a", 0.2912, 0.2689, 0.1017], ["H", "2a", 0.4289, 0.4274, 0.6389], ["H", "2a", 0.524, 0.2467, 0.5766], ["H", "2a", 0.5658, 0.231, 0.0439], ["H", "2a", 0.568, 0.4133, 0.358], ["H", "2a", 0.8298, 0.0662, 0.2838], ["H", "2a", 0.8508, 0.2056, 0.7013], ["H", "2a", 0.8751, 0.5079, -0.0054], ["H", "2a", 0.992, 0.17, 0.4397], ["O", "2a", 0.3328, 0.0458, 0.3932], ["O", "2a", 0.354, 0.3396, 0.8984], ["O", "2a", 0.6965, 0.1152, 0.4774], ["O", "2a", 0.7315, 0.4581, 0.1957], ["N", "2a", 0.7361, 0.1994, 0.8348], ["F", "2a", 0.4866, 0.0975, 0.2368]], "relaxed_in": "r²SCAN+rVV10", "starting_structure": "a measured one from the Crystallography Open Database"}, "ground_state": {"method": "r²SCAN+rVV10", "program": "dft", "energy_above_hull_meV_per_atom": 246, "band_gap_eV": 4.24, "magnetic_order": "none"}, "notes_on_the_results": {"notes": ["Spin–orbit coupling doesn't change the gap in r²SCAN on this structure, and so is taken not to change HSE06's.", "The remaining notes are on the crystal's structure and ground state.", "Its volume ends 9% smaller than in the measured structure from which it began. The calculation leaves out thermal and zero-point expansion."]}, "run_times": {"this_property": ["HSE06 single point with band energies (70 atoms, 12 k-points, bands at 7 k-points): 57 s on 16 vCPUs (AMD EPYC).", "r²SCAN single point, 2 runs (70 atoms): 8 s (18 k-points) and 22 s (72 k-points) on 16 vCPUs (AMD EPYC).", "r²SCAN single point with band energies, 2 runs (70 atoms, 18 k-points): 14 s (bands at 5 k-points) and 30 s (bands at 42 k-points) on 16 vCPUs (AMD EPYC).", "r²SCAN+SOC single point with band energies (70 atoms, 18 k-points, with a search for the band edges over many further k-points): 2.8 min on 16 vCPUs (AMD EPYC).", "Together these used 80 vCPU-minutes.", "Of these, the runs added for a study of the band edges with spin–orbit coupling (methods run: r²SCAN, r²SCAN+SOC) used 65 vCPU-minutes.", "A calculation may also rest on runs that weren't added for it."]}}